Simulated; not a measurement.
{"formula": "Rb3Ho3PaS8", "space_group": "R-3m", "property": "refractive index and optical absorption", "method": {"name": "r²SCAN+rVV10 by independent particles, moved to HSE06's gap, without excitons, local fields, phonons or spin–orbit coupling", "program": "our DFT code", "known_error": "We have no test on magnets or with 4f electrons held in the core, and in our tests on 54 other crystals with direct gaps over 1.2 eV, it missed the refractive index measured below the gap by 3% on average."}, "notes": ["Spin–orbit coupling, which is left out, splits a partly filled f shell, and may change the gap and this spectrum markedly.", "The onsets share the error of HSE06's gap. We have no test on such magnets, and in our tests on four magnetic dioxides of actinides HSE06 missed the measured gap by 0.3 eV on average.", "The remaining notes are on the crystal's structure and ground state.", "Few compounds of Pa have been made, so a missing competing phase is likelier than usual.", "Ho is calculated as trivalent, with its 4f electrons held in the core, so their moment and levels are left out. Its PAW file is pslibrary's, regenerated with an added f projector that was set by agreement with VASP.", "A partly filled 5f shell has several states in r²SCAN, and a calculation can end in one that is up to 0.1 eV per atom above the lowest, with another gap and another ranking of the magnetic orders.", "r²SCAN puts the filled 5f levels of protactinium too high and the empty ones too low, so the real gap may be much wider than r²SCAN's.", "The ground state's values with spin–orbit coupling are our DFT code's without it, plus the changes that VASP finds in r²SCAN, since our DFT code can't add it with our PAW files that hold 4f electrons in the core.", "r²SCAN+rVV10 can choose the wrong magnetic order, or give one to a crystal that really has none."], "caution": "Some of these results are doubtful; see the notes after them.", "values": {"refractive_index_at_long_wavelengths": 2.09, "electronic_permittivity": 4.35, "refractive_index_at_589_nm": 2.22, "refractive_index_at_589_nm_by_polarisation": {"across c": 2.29, "along c": 2.06}, "birefringence_at_long_wavelengths": 0.124, "birefringence_at_589_nm": 0.229, "abbe_number": null, "onset_of_direct_absorption_at_1_per_μm_eV": 2.07, "onset_above_band_gap_eV": 0.22, "onset_of_direct_absorption_at_10_per_μm_eV": 4.66, "direct_absorption_at_589_nm_per_μm": 1.4, "efficiency_of_an_ideal_solar_cell_0.5_μm_thick_by_direct_absorption_percent": 14.4}, "structure": {"cell": {"a": 8.012, "c": 23.116}, "sites": [["Rb", "9d", 0.5, 0, 0.5], ["Ho", "9e", 0.5, 0, 0], ["Pa", "3a", 0, 0, 0], ["S", "6c", 0, 0, 0.2699], ["S", "18h", 0.1669, 0.8331, 0.0634]], "relaxed_in": "r²SCAN+rVV10", "starting_structure": "a calculated one from the Alexandria database"}, "ground_state": {"method": "r²SCAN+rVV10", "program": "our DFT code", "energy_above_hull_meV_per_atom": 11, "magnetic_order_without_4f_moments": "antiferromagnetic", "kind_of_order_is_decided_in_this_method": false}, "notes_on_the_results": {"notes": ["Every transition is moved up by 1.29 eV, which makes the least direct gap 1.85 eV, as in HSE06. That is also its band gap.", "The transition across r²SCAN+rVV10's least direct gap is forbidden or nearly so: its Kane energy 2|p|²/m is under 0.01 eV. The first transition at that point whose mean Kane energy is 1 eV or more lies 2.69 eV higher.", "The polarisations' onsets lie close together: their spread, from where one reaches 1 per μm to where all do, is 0.07 eV.", "Up to 9 eV, the mean ε₂, smoothed by 0.1 eV, has peaks of 0.37 at 2.3 eV, 0.22 at 3.3 eV, 5.8 at 5.3 eV and 6.5 at 8.7 eV.", "Light of 589 nm lies above the direct gap, so the index there is the real part of a complex one, which we haven't tested and which can change fast with the wavelength. The mean index doesn't rise from 656 nm to 486, where it is 2.18 and 2.13, so it has no Abbe number.", "Sunlight (AM1.5G) offers 18.2 mA/cm² above the band gap of 1.85 eV, of which a film 500 nm thick on a mirror, with no reflection at its front, absorbs 10.1. With only the radiative loss of a perfect absorber with that gap, a film's efficiency would be 14.4%. That is as uncertain as the absorption near the edge.", "The shift exceeds the gap that it corrects, so the strength of the absorption near the edge is uncertain. Where that absorption is strong, the index is uncertain too, even at long wavelengths. In a magnet one shift for all transitions is crude, and those within an ion's own shell, which colour many such crystals, are missing. With Pa, spin–orbit coupling could lower the edge by anything from almost nothing to about 1.2 eV, and no value from this spectrum is corrected for that. If p, d or f levels of Pa form a band edge, spin–orbit coupling mixes them, which can brighten a weak or forbidden transition, though not one that parity forbids. The 4f electrons of Ho are held in the core, so every transition from or to them is missing, and the real crystal can absorb light below these onsets. r²SCAN+rVV10 misplaces the f levels of Pa, so the transitions from or to them are unreliable.", "The order of its spins splits polarisations that the given structure makes alike, so the spread of the onsets is unsure, and the birefringence may owe something to that order.", "The remaining notes are on the crystal's structure and ground state.", "The ground state's moments on protactinium are the spins alone, without the orbital moments that spin–orbit coupling brings. The real moments on protactinium, and their order, may be quite different, or they may vanish.", "The magnetic order is undecided, since the lowest states are too close to rank with confidence. The spins lie 8.0 Å or more apart and hardly couple, so they would be paramagnetic at all but the lowest temperatures.", "The gap depends on the order: in r²SCAN+rVV10 and on the same k-points, another state, with a net moment of 1.0 μB per formula unit, has a gap that is 0.06 eV narrower.", "The ground state's band edges weren't searched for again with spin–orbit coupling, so its gap with that may be too wide."]}, "run_times": {"this_property": ["Our DFT code, HSE06 single point with band energies, 2 runs (30 atoms, 15 k-points, bands at 5 k-points, spin-polarised): 20 min each on 32 vCPUs (Intel Xeon).", "Our DFT code, PBEsol+U single point, 2 runs (30 atoms, 4 k-points, spin-polarised): 31 s to 4.2 min each on 4 vCPUs (Intel Xeon).", "Our DFT code, PBEsol+U search for the lowest filling of the orbitals (30 atoms, 4 k-points, spin-polarised, light settings): 45 s on 4 vCPUs (Intel Xeon).", "Our DFT code, r²SCAN+rVV10 single point with independent-particle optics, 2 runs (30 atoms, 64 k-points, spin-polarised): 2.6 min (1 k-point for the optics, 101 empty bands) and 69 min (205 empty bands, k·p interpolation between the k-points) on 16 vCPUs (Intel Xeon).", "Together these used 40 vCPU-hours."]}}